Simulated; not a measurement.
{"formula": "TiNiIrAl", "space_group": "F-43m", "property": "band gap", "method": {"name": "HSE06, without phonons or spin–orbit coupling", "program": "dft", "known_error": "In our tests on 44 magnetic insulators of 3d metals, HSE06 missed the measured gap, mostly an edge of absorption, by 0.7 eV on average, and was usually too wide."}, "notes": ["Whether the gap is direct is judged in the zone of the magnetic cell, which is twice as large as the crystal's primitive cell and folds its bands.", "HSE06 can open a false gap in a magnetic chalcogenide, pnictide or intermetallic compound of V, Cr, Fe, Co or Ni that is really a metal, or make a real gap far too wide: in one of our tests three times the measured one.", "HSE06 with spin–orbit coupling isn't set up here for magnets.", "Spin–orbit coupling, which is left out, may change this gap.", "The remaining notes are on the crystal's structure and ground state.", "r²SCAN can choose the wrong magnetic order, or give one to a crystal that really has none."], "caution": "The crystal's structure or ground state is in some doubt; see the notes after the results.", "structure": {"cell": {"a": 6.001}, "sites": [["Ti", "4a", 0, 0, 0], ["Ni", "4c", 0.25, 0.25, 0.25], ["Ir", "4d", 0.75, 0.75, 0.75], ["Al", "4b", 0.5, 0.5, 0.5]], "relaxed_in": "r²SCAN", "starting_structure": "a calculated one from the Open Quantum Materials Database"}, "values": {"band_gap_eV": 1.22, "gap_type": "indirect", "least_direct_gap_eV": 1.37, "band_gap_with_spin_orbit_eV": null, "sizes_of_the_largest_moments_within_atomic_spheres_μB": {"Ni": 1.07, "Ti": 0.12}}, "ground_state": {"method": "r²SCAN", "program": "dft", "energy_above_hull_meV_per_atom": 0, "band_gap_eV": 0.27, "band_gap_with_spin_orbit_eV": 0.21, "magnetic_order": "antiferromagnetic"}, "notes_on_the_results": {"notes": ["The remaining notes are on the crystal's structure and ground state.", "Calculated moments can open a gap as narrow as this crystal's in one that is really a metal, as r²SCAN's do in TaSe₂, though a real gap may also be wider."]}, "run_times": {"this_property": ["HSE06 single point with band energies, 3 runs (8 atoms, 64 k-points, spin-polarised): from 26 s (bands at 11 k-points) to 29 s (bands at 12 k-points) on 16 vCPUs (AMD EPYC), summing to 83 s."]}}